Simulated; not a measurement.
{"formula": "Co5(TeO3)4Br2", "space_group": "C2/c", "property": "orbital make-up of the electronic states", "method": {"name": "r²SCAN+U+rVV10 (U = 2.3 eV on Co), with Löwdin's projections of the states", "program": "our DFT code", "known_error": "In our tests on eleven compounds of Cr to Ni, VASP's U, which acts on other orbitals than our DFT code's, gave the d states 1 to 9 points more of the valence edge, in one made the lowest empty state another band's, and moved the d states' centre up by up to 0.4 eV and the anion's p down by up to 0.6 in the five where those were compared, while another choice of orbitals often changes a share by 10 to 60% of itself."}, "notes": ["Our DFT code projects the states on free atoms' orbitals, made orthogonal by Löwdin's method, and our own script averages over energy, so counts and shares are approximate.", "A shell's centre is the mean energy of the middle 80% of its filled states, over all its element's atoms, and its marks are the means around their 10% and 90% points. Its count includes its share of the bonds, so a formally empty shell has one too.", "What a shell has below the lowest energy that is counted, as in the 2s bands of N, O and F, is left out, so its count can be short.", "Energies are from the valence-band top, and states are counted down to −12 eV, or −17 for Te 5s. A shell may have gaps between its marks, so its centre is a mean and needn't be a level. Weight in a distant band can pull a mark far out, and the centre too.", "The U lowers the filled states of the shell that it acts on and raises the empty ones, so these figures depend on its size.", "The shares of the highest filled and the lowest empty state are means over any states that are degenerate with them. Those within 0.3 eV can differ, since a flatter band nearby can outweigh that state.", "The rest of the states lies in shells that aren't named, such as most elements' outer s, or in no orbital, as between the atoms. Most metals' empty p shells aren't projected on, so their neighbours' counts and shares take in part of that weight.", "These states are calculated without spin–orbit coupling, which would split Br 4p and Te 5p.", "The remaining notes are on the crystal's structure and ground state.", "In our tests on oxides, the gap in r²SCAN with a U missed measured ones by 0.5 eV on average, and was about as often too wide as too narrow.", "r²SCAN+U+rVV10 can choose the wrong magnetic order, or give one to a crystal that really has none."], "caution": "The crystal's structure or ground state is in some doubt; see the notes after the results.", "structure": {"cell": {"a": 20.075, "b": 5.258, "c": 16.299, "beta": 124.04}, "sites": [["Co", "4e", 0, 0.2365, 0.25], ["Co", "8f", 0.0082, 0.2201, 0.618], ["Co", "8f", 0.0872, 0.2196, 0.4721], ["Te", "8f", 0.1249, 0.3118, 0.1395], ["Te", "8f", 0.1451, 0.2889, 0.8767], ["Br", "8f", 0.2407, 0.3168, 0.6019], ["O", "8f", 0.0413, 0.1638, 0.1456], ["O", "8f", 0.0634, 0.4951, 0.3673], ["O", "8f", 0.0698, 0.3919, 0.5686], ["O", "8f", 0.0773, 0.0097, 0.8554], ["O", "8f", 0.0938, 0.1388, 0.021], ["O", "8f", 0.1132, 0.34, 0.7477]], "relaxed_in": "r²SCAN+U+rVV10 (U = 2.3 eV on Co)", "starting_structure": "a calculated one from the Materials Project"}, "values": {"filled_shells": {"Co 3d": {"electrons_per_atom": 7.2, "centre_eV": -2.69, "lower_mark_eV": -5.4, "upper_mark_eV": -0.5}, "Te 5s": {"electrons_per_atom": 1.4, "centre_eV": -8.75, "lower_mark_eV": -10.6, "upper_mark_eV": -1.9}, "Te 5p": {"electrons_per_atom": 1.9, "centre_eV": -4.67, "lower_mark_eV": -6.6, "upper_mark_eV": -1.5}, "Br 4p": {"electrons_per_atom": 5.6, "centre_eV": -1.61, "lower_mark_eV": -3.6, "upper_mark_eV": -0.5}, "O 2p": {"electrons_per_atom": 5.1, "centre_eV": -3.47, "lower_mark_eV": -6.7, "upper_mark_eV": -1.0}}, "shares_within_0.3_eV_of_the_valence_band_top_percent": {"Co 3d": 46, "O 2p": 31, "Br 4p": 15, "Te 5p": 4, "Te 5s": 3, "the rest": 2}, "shares_within_0.3_eV_of_the_conduction_band_bottom_percent": {"Co 3d": 71, "Te 5p": 15, "O 2p": 6, "Br 4p": 1, "the rest": 6}, "shares_of_the_highest_filled_state_percent": {"Co 3d": 39, "O 2p": 29, "Br 4p": 23, "Te 5s": 5, "Te 5p": 4, "the rest": 2}, "shares_of_the_lowest_empty_state_percent": {"Co 3d": 63, "Te 5p": 21, "O 2p": 6, "the rest": 9}}, "ground_state": {"method": "r²SCAN+U+rVV10", "program": "our DFT code", "energy_above_hull_meV_per_atom": 0, "magnetic_order": "antiferromagnetic", "kind_of_order_is_decided_in_this_method": false}, "notes_on_the_results": {"notes": ["The remaining notes are on the crystal's structure and ground state.", "The magnetic order is undecided, since the lowest states are too close to rank with confidence.", "The gap depends on the order: in r²SCAN+U+rVV10 and on the same k-points, another state, with a net moment of 3.0 μB per formula unit, has a gap that is 0.08 eV narrower.", "The electrons with a U may settle in several states, and this is the lowest that a search found in this cell."]}, "run_times": {"this_property": ["Our DFT code, r²SCAN+U+rVV10 single point with density of states (46 atoms, 5×5×5 k-mesh, 11×11×11 k-mesh for the density of states, spin-polarised): 66 min on 16 vCPUs (AMD EPYC)."]}}